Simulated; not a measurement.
{"material": "amorphous SiO₂/largely crystalline HfO₂ with an oxide layer of 75% Sr and 25% Zr", "family": "dipole layers between amorphous silica and largely crystalline hafnia", "design": {"dopant": "Sr", "codopant": "Zr", "share": 25}, "added_cations_1e14_per_cm2": {"Sr": 5.44, "Zr": 1.81}, "method": "Learned potentials made this structure. NEP89 quenched the two films, and PET-MAD relaxed them, and then, with every mass set to 25 u, melted the middle of the stack at 5000 K, held it at 3200 K for 4.5 ps, cooled it to 1400 K in 9 ps and then to 100 K, and relaxed it. r²SCAN at 500 eV (PAW, Γ point, dipole correction) then relaxed it for up to 12 steps, towards 0.12 eV/Å. Atoms tagged 0 stayed where the potentials put them, and those tagged 2 moved as one body. The undoped stacks' and crystalline oxides' values were calculated beforehand in the DFT code, with the same PAW files. A threshold shift is the vacuum step of a blank, which is the same stack with a layer of HfO₂, less this stack's.", "check_against_measurements": "This method missed its check: for six elements, differences between mean shifts were 0.32 V off, where 0.25 was allowed and predicting no change gives 0.44. That supports a large change's direction, and not its size. The other quantities are unchecked. Measured with Sr alone, in other stacks: the most negative of five caps of unknown dose (Kirsch et al., Applied Physics Letters, 2008), whose shifts were 0.25 to 0.6 V in size (Sivasubramani et al., VLSI Symposium 2007). No measured shift was compared for Zr.", "limits": "There is no silicon channel, gate metal or fixed charge, and the layer was put at the interface by hand. The potentials have no explicit long-range electrostatics. PET-MAD's energies favour large dipoles more than r²SCAN's do, so it probably exaggerates differences between layers. The slab's free faces can set its gap. The melt's height is fixed by an assumed volume for each oxide, which the added thickness mostly repeats.", "note": "This is one small glass. Its step scatters from glass to glass by 0.6 to 1.2 V, depending on the layer, so only the mean of many is a prediction. A state's shares are as the DFT code divides it among the atoms, and another division would give other shares.", "zero_of_the_shifts": "The blank only adds HfO₂ to HfO₂, which should shift nothing, yet its vacuum step lies 0.26 ± 0.05 V from that of the stack with no layer, for an unknown cause. So the zero of these shifts is unsure by about that much, and those from the blank were mostly more negative than the measured ones.", "threshold_shift_of_all_cells_V": {"mean": -1.057, "standard_error": 0.075, "cells": 128, "mean_from_the_stack_with_no_layer": -0.793}, "r2SCAN": {"vacuum_step_hafnia_less_silica_eV": -0.26, "slab_gap_eV": 4.333, "highest_filled_state_shares": {"O": 0.95, "Si": 0.01, "Hf": 0.03, "Sr": 0.01, "Zr": 0.0}, "lowest_empty_state_shares": {"O": 0.66, "Si": 0.12, "Hf": 0.06, "Sr": 0.12, "Zr": 0.04}, "threshold_shift_V": -1.517, "largest_force_left_eV_per_angstrom": 0.115, "dopants": {"Sr": {"effective_coordination_number": 4.83, "oxygen_bond_angstrom": 2.514, "share_of_its_oxygens_on_Si": 0.66, "share_of_its_oxygens_on_Hf": 0.55}, "Zr": {"effective_coordination_number": 4.65, "oxygen_bond_angstrom": 2.047, "share_of_its_oxygens_on_Si": 0.44, "share_of_its_oxygens_on_Hf": 0.78}}, "Si_O_Si_bridges": 40, "oxygens_on_one_Si": 17, "O_O_bonds": 0}, "structure_from_the_learned_potentials": {"cell_angstrom": [10.5, 10.5, 30.0], "elements": "O O Si O Si Si Si O O O O Si O O O O O O O Si O Si O Si O Si Si O O Si O Si O O O O O Si O O Si O Si Si O O Si O O O O Si Si O O O Si O Si O O O O O O O O Si O Si Si O O O O O Hf O O Hf Hf Hf O O Hf O O O O O Hf O O Hf Hf Hf Hf O O O O O Hf O Hf O O O Hf O O O O O O O Hf Hf Hf Hf Hf O Hf Hf O O O O O O Hf O O Hf O O O Hf O O Hf O O O Sr O O Sr Sr O Zr Zr Sr O O Sr Sr O O O O O", "tags": "101011100100100101101010100100100100001110111010000001001110011101100010112121111111211222211212121111211221211222221111112121111111211112211111111111111111111111", "positions_angstrom": [[3.39, 1.317, 10.252], [4.858, 1.587, 7.882], [5.028, 6.81, 9.992], [4.294, 5.002, 6.96], [1.202, 0.371, 12.914], [3.781, 1.477, 11.851], [10.081, 3.99, 14.824], [9.667, 4.363, 6.364], [8.791, 8.791, 8.508], [2.402, 1.525, 12.79], [9.619, 6.216, 8.028], [8.195, 3.984, 6.985], [4.119, 5.573, 10.57], [8.882, 0.385, 5.413], [7.023, 5.058, 6.629], [10.221, 0.851, 12.46], [2.601, 3.229, 6.148], [4.865, 8.316, 16.078], [0.139, 2.784, 10.814], [2.325, 1.642, 6.249], [1.753, 9.699, 11.939], [7.65, 1.052, 6.259], [3.778, 4.927, 15.956], [9.894, 7.629, 8.764], [4.781, 2.596, 12.347], [5.708, 5.776, 7.217], [1.197, 8.036, 6.488], [8.55, 7.336, 12.21], [0.794, 8.129, 8.086], [0.125, 5.529, 6.934], [6.347, 6.575, 11.159], [8.999, 10.402, 8.513], [2.305, 1.253, 7.852], [3.952, 5.499, 13.278], [0.942, 1.291, 5.506], [7.701, 0.554, 7.811], [5.988, 5.991, 8.804], [3.509, 1.893, 8.759], [8.119, 2.223, 11.548], [4.109, 8.322, 13.374], [3.145, 5.643, 11.878], [0.524, 9.231, 5.636], [5.848, 9.673, 15.971], [4.93, 9.032, 12.191], [2.507, 7.27, 15.134], [8.339, 3.732, 8.582], [10.004, 6.855, 11.765], [3.242, 3.494, 8.768], [4.696, 9.592, 7.325], [5.389, 7.23, 6.555], [7.774, 2.646, 6.206], [4.857, 0.524, 6.624], [4.173, 8.086, 7.232], [9.965, 5.291, 11.3], [3.883, 7.493, 8.726], [3.593, 0.827, 5.64], [0.441, 4.058, 11.777], [8.833, 4.992, 15.237], [6.982, 7.352, 12.444], [1.544, 5.079, 7.594], [6.196, 0.616, 5.725], [7.4, 9.058, 15.694], [4.599, 0.088, 12.065], [10.327, 7.628, 10.335], [0.556, 6.672, 5.867], [9.377, 0.47, 9.983], [2.001, 4.464, 11.746], [10.387, 0.167, 5.993], [2.803, 8.039, 6.372], [2.924, 4.26, 7.363], [9.53, 1.613, 11.157], [10.269, 0.291, 7.603], [5.006, 2.763, 21.258], [8.627, 1.034, 21.754], [6.085, 4.526, 22.763], [5.023, 9.785, 21.335], [1.81, 6.272, 23.74], [5.01, 6.239, 21.324], [0.906, 4.622, 15.495], [1.546, 6.461, 20.036], [3.488, 4.675, 17.967], [2.011, 8.224, 13.408], [2.424, 7.089, 11.709], [8.42, 8.073, 21.656], [9.495, 1.024, 23.518], [7.958, 4.512, 17.984], [0.562, 8.174, 20.015], [6.083, 1.026, 22.771], [8.281, 2.773, 23.865], [3.14, 8.024, 23.702], [6.973, 6.278, 22.145], [3.224, 1.011, 19.975], [1.793, 6.112, 18.003], [1.81, 9.77, 23.744], [4.12, 8.023, 21.9], [6.974, 2.775, 22.146], [1.857, 9.686, 19.829], [8.279, 6.268, 23.86], [7.549, 2.654, 20.168], [5.33, 4.176, 18.468], [9.603, 2.56, 15.459], [10.026, 7.635, 15.866], [9.497, 4.524, 23.505], [0.342, 7.156, 13.09], [1.759, 2.52, 19.789], [3.136, 1.022, 23.691], [0.058, 2.766, 22.802], [7.524, 6.064, 20.13], [6.973, 9.776, 22.148], [8.457, 4.452, 21.818], [2.534, 6.326, 21.88], [8.279, 9.77, 23.871], [0.058, 6.271, 22.804], [0.057, 9.77, 22.813], [6.083, 8.026, 22.772], [0.77, 4.519, 24.578], [4.031, 4.512, 21.828], [4.055, 1.002, 21.894], [6.383, 5.996, 18.338], [8.845, 4.343, 19.795], [7.94, 3.164, 16.496], [6.329, 6.02, 16.259], [9.495, 8.024, 23.514], [8.223, 8.324, 19.486], [3.138, 4.526, 23.69], [2.583, 9.466, 18.004], [10.197, 2.881, 19.408], [2.563, 9.763, 21.873], [0.592, 0.746, 19.948], [6.207, 8.006, 19.098], [4.386, 8.56, 18.196], [5.554, 10.178, 17.512], [0.77, 1.024, 24.587], [9.0, 1.035, 19.61], [8.143, 1.598, 17.727], [10.425, 5.466, 20.03], [9.318, 9.746, 18.568], [1.809, 2.771, 23.738], [0.769, 8.018, 24.585], [6.455, 2.824, 15.333], [8.028, 7.024, 15.747], [2.822, 4.565, 20.02], [6.537, 8.937, 12.433], [2.504, 2.742, 21.829], [5.591, 1.727, 18.855], [4.404, 6.556, 18.035], [2.566, 2.873, 18.01], [2.326, 8.938, 9.875], [6.792, 1.269, 13.342], [3.3, 8.049, 20.001], [1.066, 6.456, 16.197], [4.643, 6.502, 15.003], [7.16, 4.199, 10.437], [8.175, 7.148, 17.734], [5.394, 0.24, 14.895], [4.084, 2.861, 14.763], [9.706, 10.212, 16.282], [6.628, 6.783, 13.915], [4.68, 8.336, 10.731], [10.422, 3.725, 13.267], [7.428, 10.102, 20.164], [1.164, 10.043, 14.305]]}, "structure_after_r2SCAN": {"cell_angstrom": [10.5, 10.5, 30.0], "elements": "O O Si O Si Si Si O O O O Si O O O O O O O Si O Si O Si O Si Si O O Si O Si O O O O O Si O O Si O Si Si O O Si O O O O Si Si O O O Si O Si O O O O O O O O Si O Si Si O O O O O Hf O O Hf Hf Hf O O Hf O O O O O Hf O O Hf Hf Hf Hf O O O O O Hf O Hf O O O Hf O O O O O O O Hf Hf Hf Hf Hf O Hf Hf O O O O O O Hf O O Hf O O O Hf O O Hf O O O Sr O O Sr Sr O Zr Zr Sr O O Sr Sr O O O O O", "tags": "101011100100100101101010100100100100001110111010000001001110011101100010112121111111211222211212121111211221211222221111112121111111211112211111111111111111111111", "positions_angstrom": [[3.374, 1.356, 10.264], [4.858, 1.587, 7.882], [4.994, 6.755, 9.997], [4.294, 5.002, 6.96], [1.086, 0.23, 12.92], [3.71, 1.408, 11.885], [9.97, 3.736, 14.74], [9.667, 4.363, 6.364], [8.791, 8.791, 8.508], [2.308, 1.353, 12.788], [9.619, 6.216, 8.028], [8.195, 3.984, 6.985], [4.031, 5.53, 10.5], [8.882, 0.385, 5.413], [7.023, 5.058, 6.629], [10.127, 0.788, 12.487], [2.601, 3.229, 6.148], [4.773, 8.036, 15.93], [0.083, 2.695, 10.77], [2.325, 1.642, 6.249], [1.548, 9.544, 11.937], [7.65, 1.052, 6.259], [3.643, 4.441, 15.818], [9.894, 7.629, 8.764], [4.674, 2.472, 12.532], [5.708, 5.776, 7.217], [1.197, 8.036, 6.488], [8.478, 7.275, 12.105], [0.794, 8.129, 8.086], [0.125, 5.529, 6.934], [6.271, 6.487, 11.162], [8.999, 10.402, 8.513], [2.305, 1.253, 7.852], [3.894, 5.489, 13.193], [0.942, 1.291, 5.506], [7.701, 0.554, 7.811], [5.988, 5.991, 8.804], [3.509, 1.893, 8.759], [8.054, 2.166, 11.544], [3.928, 8.326, 13.341], [3.067, 5.581, 11.816], [0.524, 9.231, 5.636], [5.713, 9.404, 15.855], [4.845, 8.964, 12.21], [2.353, 6.973, 15.102], [8.339, 3.732, 8.582], [9.946, 6.773, 11.73], [3.242, 3.494, 8.768], [4.696, 9.592, 7.325], [5.389, 7.23, 6.555], [7.774, 2.646, 6.206], [4.857, 0.524, 6.624], [4.173, 8.086, 7.232], [9.901, 5.216, 11.214], [3.883, 7.493, 8.726], [3.593, 0.827, 5.64], [0.383, 3.987, 11.707], [8.76, 4.753, 15.205], [6.92, 7.256, 12.44], [1.544, 5.079, 7.594], [6.196, 0.616, 5.725], [7.273, 8.834, 15.64], [4.54, 0.011, 11.97], [10.311, 7.584, 10.329], [0.556, 6.672, 5.867], [9.343, 0.416, 9.998], [1.94, 4.384, 11.682], [10.387, 0.167, 5.993], [2.803, 8.039, 6.372], [2.924, 4.26, 7.363], [9.47, 1.553, 11.174], [10.269, 0.291, 7.603], [4.788, 2.434, 21.132], [8.412, 0.7, 21.627], [5.858, 4.196, 22.636], [4.808, 9.452, 21.207], [1.583, 5.942, 23.613], [4.79, 5.906, 21.183], [0.795, 4.275, 15.482], [1.33, 6.144, 19.919], [3.252, 4.365, 17.834], [1.922, 8.081, 13.433], [2.31, 7.01, 11.673], [8.191, 7.752, 21.528], [9.268, 0.693, 23.39], [7.741, 4.197, 17.905], [0.394, 7.872, 19.924], [5.856, 0.695, 22.643], [8.054, 2.443, 23.737], [2.913, 7.694, 23.574], [6.746, 5.948, 22.018], [3.036, 0.68, 19.846], [1.59, 5.802, 17.879], [1.583, 9.439, 23.616], [3.898, 7.692, 21.769], [6.746, 2.444, 22.018], [1.685, 9.366, 19.691], [8.052, 5.938, 23.733], [7.346, 2.32, 20.046], [5.078, 3.929, 18.442], [9.43, 2.282, 15.244], [9.852, 7.414, 15.776], [9.27, 4.194, 23.378], [0.249, 6.984, 13.09], [1.586, 2.193, 19.654], [2.909, 0.692, 23.564], [-0.168, 2.436, 22.674], [7.309, 5.76, 20.01], [6.746, 9.446, 22.021], [8.221, 4.13, 21.697], [2.32, 5.992, 21.751], [8.052, 9.44, 23.743], [-0.169, 5.941, 22.677], [-0.17, 9.439, 22.686], [5.856, 7.695, 22.644], [0.543, 4.189, 24.45], [3.811, 4.185, 21.708], [3.84, 0.665, 21.779], [6.172, 5.678, 18.21], [8.642, 4.025, 19.699], [7.842, 2.873, 16.422], [6.228, 5.644, 16.138], [9.268, 7.694, 23.386], [7.993, 8.003, 19.373], [2.911, 4.195, 23.562], [2.376, 9.159, 17.843], [10.024, 2.585, 19.339], [2.354, 9.426, 21.743], [0.412, 0.423, 19.792], [5.96, 7.674, 18.937], [4.185, 8.254, 18.015], [5.327, 9.924, 17.375], [0.543, 0.694, 24.46], [8.828, 0.7, 19.51], [8.083, 1.294, 17.612], [10.182, 5.202, 19.9], [9.129, 9.413, 18.482], [1.582, 2.441, 23.611], [0.542, 7.688, 24.458], [6.296, 2.484, 15.409], [7.876, 6.776, 15.66], [2.581, 4.23, 19.876], [6.446, 8.83, 12.485], [2.285, 2.412, 21.695], [5.401, 1.458, 18.754], [4.194, 6.259, 17.645], [2.43, 2.515, 17.852], [2.31, 8.851, 9.927], [6.715, 1.18, 13.321], [3.123, 7.708, 19.829], [0.845, 6.165, 16.086], [4.474, 6.106, 15.066], [7.262, 4.22, 10.478], [7.98, 6.837, 17.643], [5.258, -0.021, 14.774], [3.892, 2.155, 15.029], [9.562, 9.948, 16.211], [6.61, 6.596, 13.868], [4.633, 8.249, 10.753], [10.322, 3.646, 13.174], [7.203, 9.783, 20.032], [1.078, 9.912, 14.322]]}, "run_times": ["melt and quench of 2 cells with the learned potential PET-MAD, 64 runs (162 atoms): 3,407 to 6,170 s each on 4 vCPUs (AMD EPYC).", "r²SCAN relaxation, 128 runs (162 atoms): 111 to 1,262 s each on 16 vCPUs (AMD EPYC, Intel Xeon).", "HSE06 single point, 4 runs (162 atoms): 439 to 702 s each on 16 vCPUs (AMD EPYC)."]}